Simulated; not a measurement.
{"formula": "Y4GaC2S", "space_group": "P-6m2", "property": "a calculation that gave no result", "of": {"calculation": "magnetocrystalline anisotropy", "settings": {"functional": "r2SCAN", "self-consistent": false}}, "method": {"name": "magnetocrystalline anisotropy, for the crystal as relaxed in r²SCAN", "program": "dft"}, "caution": "The crystal's structure or ground state is in some doubt; see the notes after the results.", "structure": {"cell": {"a": 3.656, "c": 14.142}, "sites": [["Y", "2g", 0, 0, 0.3661], ["Y", "2h", "1/3", "2/3", 0.1753], ["Ga", "1a", 0, 0, 0], ["C", "2i", "2/3", "1/3", 0.2702], ["S", "1d", "1/3", "2/3", 0.5]], "relaxed_in": "r²SCAN", "starting_structure": "a calculated one from the Open Quantum Materials Database"}, "ground_state": {"method": "r²SCAN", "program": "dft", "energy_above_hull_meV_per_atom": 112, "magnetic_order": "ferromagnetic", "kind_of_order_is_decided_in_this_method": false}, "notes_on_the_results": {"notes": ["The anisotropy is not settled, since the spins' response to spin–orbit coupling could not be solved.", "The remaining notes are on the crystal's structure and ground state.", "The magnetic order is undecided, since a rougher run with opposed spins, which are slight within the atomic spheres, ended near or below parallel spins and wasn't followed up. DFT often gives a metal weak moments that the real one lacks, so this one's may not be real."]}, "run_times": {"this_calculation": ["r²SCAN single point with force-theorem magnetic anisotropy, stopped by an error (8 atoms, 300 k-points, spin-polarised): 31 s on 16 vCPUs (Intel Xeon)."]}}